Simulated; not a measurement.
{"formula": "CaNiIn4", "space_group": "Cmcm", "property": "plasma frequency and Fermi velocity", "method": {"name": "r²SCAN", "program": "The DFT code and BoltzTraP2 26.3.1", "known_error": "In our tests on 28 metals, its plasma frequencies missed the measured ones by 13% in the median and were mostly too high, most of all in the magnets Fe and FeSn, at 1.7 and 2.6 times the measured."}, "notes": ["BoltzTraP2 interpolated the bands from 352 irreducible k-points. The sums over the Fermi surface are at 300 K, without spin–orbit coupling. The plasma frequency is Drude's, unscreened. All electrons are taken to have one mean free path λ, which isn't calculated. Correlations that make electrons heavier are left out."], "values": {"plasma_frequency_eV": 5.05, "rms_fermi_velocity_1e5_m_per_s": 8.12, "resistivity_times_mean_free_path_1e-16_ohm_m2": 16.5, "lowest_plasma_frequency_eV": 4.04, "highest_plasma_frequency_eV": 5.93, "resistivity_times_mean_free_path_along_best_axis_1e-16_ohm_m2": 12.5, "resistivity_times_mean_free_path_along_worst_axis_1e-16_ohm_m2": 22.9}, "structure": {"cell": {"a": 4.402, "b": 16.668, "c": 7.317}, "sites": [["Ca", "4c", 0, 0.3755, 0.25], ["Ni", "4c", 0, 0.7264, 0.25], ["In", "4a", 0, 0, 0], ["In", "4c", 0, 0.5728, 0.25], ["In", "8f", 0, 0.188, 0.0484]], "relaxed_in": "r²SCAN", "starting_structure": "a measured one from the Crystallography Open Database"}, "ground_state": {"method": "r²SCAN", "program": "dft", "energy_above_hull_meV_per_atom": 14, "magnetic_order": "none"}, "notes_on_the_results": {"notes": ["The plasma frequency is 5.93 eV along a, 5.00 along c and 4.04 along b, with a root mean square of 5.05.", "The resistivity times λ is 12.5 × 10⁻¹⁶ Ω m² along a, 17.4 along c and 22.9 along b, with a harmonic mean of 16.5."]}, "run_times": {"this_property": ["r²SCAN single point with band energies, 5 runs (12 atoms, 162 k-points): from 13 s (bands at 80 k-points) to 30 s (bands at 320 k-points) on 16 vCPUs, summing to 94 s.", "BoltzTraP2, band interpolation and Boltzmann transport, 3 runs (12 atoms, 9 bands): from 6 s (80 irreducible k-points) to 10 s (352 irreducible k-points) on 4 vCPUs (AMD EPYC), summing to 22 s.", "Together these used 27 vCPU-minutes."]}}